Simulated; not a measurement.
{"material": "amorphous Si₀.₇Zn₀.₃O₁.₇ on 3C-SiC", "family": "amorphous insulators on silicon, germanium and other cubic channels", "design": {"channel": "3C-SiC", "host": "Si", "guest": "Zn", "share": 0.3, "nitrogen": 0}, "what": "one cell of amorphous Si₀.₇Zn₀.₃O₁.₇", "formula": "Zn13O75Si31", "method": "Quenched from the melt with the learned potential PET-MAD, which also gave the vibrations, and relaxed with its cell in r²SCAN (our DFT code). The gap with vibrations is from one snapshot, so its difference from the gap at rest is noisy. A gap is at Γ. It passes over one filled level for every 20 anions, and up to as many empty ones that are spread over fewer than ten atoms. The optical permittivity is from r²SCAN in VASP.", "check_against_measurements": {"summary": "This method failed its check, against internal photoemission from one group on 12 channels and photoemission from seven groups on silicon. Between channels, a change in the insulator's conduction edge over the channel's valence edge was 0.68 eV off (root mean square), where 0.5 was allowed and predicting no change gives 0.70. A change of insulator was 0.69 eV off for electrons, against 0.64, and 0.87 for holes, against 0.92. Without silica, both were about twice as far off as predicting no change. Against internal photoemission, the conduction edges of insulators other than silica lay 0.5 eV too low on silicon, on average, and 0.5 eV too high on germanium. Barriers for holes were 0.7 eV too high on average, and Al₂O₃'s and HfO₂'s on silicon 0.9 to 2.3 eV too high. Nine of the alloy channels weren't compared, SiGe among them. The channel's gap, which the barrier for electrons subtracts, is unchecked, as are the density, the permittivity and the bonds.", "properties": {}}, "caveats": ["By our own rule, a cell is partly crystallised if its cations' strongest Bragg peak is over half a perfect crystal's. Glassy ones have 0.15 to 0.4 of it, and some lie between.", "The hybrid's gaps of these glasses can miss those of real films by about 2 eV either way. Silica's is 9.9 eV against a measured 8.9 (Afanas'ev and Stesmans, 2000)."], "quench_ps": 13.8, "partly_crystallised": false, "density_g_cm3": 2.747, "optical_permittivity_zz": 2.34, "gap_ev": {"r2scan": 4.211, "hse06": 5.492, "dielectric_dependent_pbe0": 8.104, "dielectric_dependent_pbe0_with_vibrations": 7.927}, "cations": {"Si": {"anions_around": 4.0, "median_bond_angstrom": 1.622}, "Zn": {"anions_around": 3.538, "median_bond_angstrom": 1.947}}, "largest_force_left_ev_angstrom": 0.032, "structure_from_learned_potential": {"lattice_angstrom": [[12.328, 0.0, 0.0], [0.0, 12.328, 0.0], [0.0, 0.0, 12.328]], "sites_fractional": [["O", 0.6945, 0.9998, 0.1376], ["Si", 0.1754, 0.2532, 0.534], ["O", 0.9491, 0.2529, 0.7285], ["O", 0.8315, 0.7762, 0.3906], ["Si", 0.2643, 0.9536, 0.1843], ["O", 0.0226, 0.7741, 0.1906], ["Si", 0.8624, 0.3157, 0.8042], ["O", 0.1584, 0.9166, 0.2612], ["O", 0.3218, 0.0521, 0.2468], ["Si", 0.8964, 0.7168, 0.6568], ["O", 0.1662, 0.5216, 0.6867], ["O", 0.0135, 0.9136, 0.8978], ["O", 0.5069, 0.7149, 0.138], ["O", 0.0218, 0.1592, 0.3316], ["O", 0.3898, 0.7848, 0.9765], ["O", 0.1545, 0.079, 0.8885], ["O", 0.0493, 0.7893, 0.4034], ["O", 0.7422, 0.339, 0.751], ["Si", 0.5696, 0.0933, 0.6224], ["Si", 0.0911, 0.9884, 0.8191], ["O", 0.2995, 0.7152, 0.8077], ["O", 0.569, 0.9851, 0.6979], ["O", 0.9287, 0.8155, 0.5746], ["O", 0.343, 0.8504, 0.1753], ["O", 0.3679, 0.4878, 0.6096], ["Si", 0.7048, 0.7737, 0.3554], ["Zn", 0.9668, 0.6328, 0.1405], ["O", 0.4272, 0.6832, 0.4462], ["Si", 0.7985, 0.0672, 0.1848], ["Si", 0.2335, 0.1033, 0.9902], ["O", 0.7436, 0.3685, 0.0533], ["Si", 0.5781, 0.032, 0.0872], ["O", 0.5506, 0.5118, 0.4978], ["Si", 0.0547, 0.2856, 0.3282], ["Zn", 0.0235, 0.014, 0.2826], ["O", 0.5883, 0.0901, 0.9673], ["O", 0.9096, 0.9939, 0.1685], ["Si", 0.3594, 0.6706, 0.9177], ["O", 0.9577, 0.5664, 0.2973], ["Zn", 0.7584, 0.5784, 0.52], ["O", 0.3142, 0.4105, 0.8048], ["O", 0.2752, 0.608, 0.9984], ["O", 0.4479, 0.1185, 0.574], ["Zn", 0.5829, 0.0282, 0.8342], ["O", 0.5395, 0.577, 0.2922], ["Zn", 0.2839, 0.665, 0.4263], ["O", 0.8018, 0.1721, 0.11], ["Si", 0.981, 0.785, 0.8795], ["O", 0.5919, 0.1878, 0.7183], ["Si", 0.6148, 0.3124, 0.7534], ["Si", 0.1089, 0.7906, 0.2867], ["O", 0.8301, 0.4719, 0.4507], ["O", 0.2215, 0.9939, 0.0679], ["O", 0.9952, 0.622, 0.6407], ["O", 0.6419, 0.8846, 0.357], ["Si", 0.2315, 0.297, 0.1408], ["Si", 0.4077, 0.1997, 0.4799], ["O", 0.1775, 0.7311, 0.6388], ["O", 0.1466, 0.3174, 0.2387], ["O", 0.0921, 0.7209, 0.8411], ["O", 0.1144, 0.5551, 0.1414], ["O", 0.1791, 0.902, 0.768], ["Si", 0.273, 0.4351, 0.6865], ["Zn", 0.9395, 0.8683, 0.0902], ["O", 0.0969, 0.1683, 0.5918], ["O", 0.2768, 0.1939, 0.4739], ["O", 0.9547, 0.3171, 0.0719], ["Zn", 0.0495, 0.5027, 0.7939], ["O", 0.5145, 0.9202, 0.072], ["O", 0.9193, 0.431, 0.8349], ["Si", 0.7586, 0.4828, 0.1167], ["Si", 0.4092, 0.1503, 0.2394], ["Si", 0.9338, 0.8395, 0.4458], ["O", 0.9329, 0.7511, 0.995], ["O", 0.6529, 0.1011, 0.5258], ["O", 0.7764, 0.4639, 0.2453], ["O", 0.0125, 0.0451, 0.7331], ["O", 0.548, 0.3276, 0.8699], ["O", 0.8624, 0.5461, 0.0657], ["Si", 0.4801, 0.4294, 0.5707], ["Si", 0.5982, 0.6385, 0.191], ["O", 0.5527, 0.4, 0.6764], ["Si", 0.4396, 0.8152, 0.092], ["Zn", 0.887, 0.1168, 0.427], ["O", 0.1575, 0.5874, 0.4788], ["O", 0.4633, 0.5993, 0.892], ["O", 0.9403, 0.963, 0.4074], ["Zn", 0.9655, 0.4472, 0.9953], ["O", 0.455, 0.1682, 0.3605], ["O", 0.7828, 0.6623, 0.6384], ["O", 0.8851, 0.1262, 0.5742], ["O", 0.4505, 0.3215, 0.5041], ["O", 0.2541, 0.4085, 0.0753], ["O", 0.3564, 0.1253, 0.9563], ["O", 0.1035, 0.496, 0.9403], ["O", 0.9452, 0.3539, 0.3158], ["Si", 0.1216, 0.6179, 0.6], ["Si", 0.1881, 0.519, 0.0387], ["Si", 0.9817, 0.1475, 0.6543], ["Zn", 0.4737, 0.2107, 0.9335], ["O", 0.1858, 0.2032, 0.0615], ["O", 0.6469, 0.6839, 0.4398], ["O", 0.1098, 0.3222, 0.4436], ["O", 0.6469, 0.5535, 0.1048], ["O", 0.7792, 0.0965, 0.3112], ["O", 0.9004, 0.7663, 0.7788], ["O", 0.8349, 0.2414, 0.9098], ["Si", 0.877, 0.4664, 0.3312], ["Si", 0.1903, 0.7707, 0.7652], ["O", 0.6967, 0.7142, 0.237], ["O", 0.2028, 0.7003, 0.2954], ["Si", 0.8381, 0.2745, 0.0387], ["Zn", 0.6714, 0.022, 0.4031], ["Si", 0.5326, 0.6161, 0.4179], ["Zn", 0.1108, 0.5656, 0.3043], ["O", 0.349, 0.2563, 0.1901], ["Zn", 0.451, 0.4558, 0.8582], ["O", 0.5121, 0.1171, 0.1636], ["O", 0.2243, 0.3306, 0.6266]]}, "structure_after_r2scan": {"lattice_angstrom": [[11.744, 0.255, 0.466], [0.255, 12.491, 0.077], [0.466, 0.077, 12.057]], "sites_fractional": [["O", 0.7114, 0.9755, 0.1291], ["Si", 0.1739, 0.273, 0.513], ["O", 0.9722, 0.2654, 0.7347], ["O", 0.8154, 0.8252, 0.3595], ["Si", 0.2641, 0.9616, 0.1862], ["O", 0.0283, 0.7587, 0.1873], ["Si", 0.8742, 0.3304, 0.8106], ["O", 0.1517, 0.9138, 0.2574], ["O", 0.3171, 0.0505, 0.2612], ["Si", 0.8631, 0.7133, 0.6624], ["O", 0.1613, 0.5323, 0.6962], ["O", 0.9942, 0.9212, 0.8837], ["O", 0.5122, 0.7135, 0.1132], ["O", 0.0673, 0.1607, 0.3157], ["O", 0.3992, 0.7886, 0.9502], ["O", 0.1579, 0.0722, 0.8831], ["O", 0.0321, 0.7929, 0.4024], ["O", 0.7582, 0.3561, 0.7443], ["Si", 0.5703, 0.0923, 0.6368], ["Si", 0.0891, 0.9912, 0.8112], ["O", 0.2912, 0.7057, 0.8022], ["O", 0.538, 0.9947, 0.7168], ["O", 0.8729, 0.8059, 0.5673], ["O", 0.3554, 0.8642, 0.1593], ["O", 0.3701, 0.4784, 0.5992], ["Si", 0.6859, 0.7932, 0.3425], ["Zn", 0.9753, 0.6138, 0.1749], ["O", 0.4219, 0.6913, 0.4881], ["Si", 0.7964, 0.0556, 0.1899], ["Si", 0.2502, 0.0998, 0.9697], ["O", 0.751, 0.3611, 0.09], ["Si", 0.6008, 0.0172, 0.0674], ["O", 0.5695, 0.5236, 0.4964], ["Si", 0.064, 0.2859, 0.3064], ["Zn", 0.013, 0.0279, 0.3059], ["O", 0.6138, 0.0813, 0.9515], ["O", 0.9197, 0.9895, 0.1831], ["Si", 0.3624, 0.6708, 0.9084], ["O", 0.9546, 0.5543, 0.3322], ["Zn", 0.75, 0.5355, 0.567], ["O", 0.3049, 0.3972, 0.7975], ["O", 0.2797, 0.6254, 0.0121], ["O", 0.4561, 0.1458, 0.5806], ["Zn", 0.5076, 0.9791, 0.866], ["O", 0.5239, 0.6101, 0.3013], ["Zn", 0.2877, 0.6862, 0.4285], ["O", 0.7923, 0.1571, 0.1082], ["Si", 0.952, 0.7979, 0.8775], ["O", 0.6196, 0.1892, 0.7095], ["Si", 0.6311, 0.313, 0.7431], ["Si", 0.1082, 0.7884, 0.2844], ["O", 0.8257, 0.4362, 0.4808], ["O", 0.2274, 0.0139, 0.0716], ["O", 0.978, 0.6294, 0.6394], ["O", 0.5929, 0.8887, 0.3388], ["Si", 0.2605, 0.2995, 0.1185], ["Si", 0.4272, 0.2136, 0.4722], ["O", 0.1694, 0.7326, 0.6306], ["O", 0.152, 0.3229, 0.2034], ["O", 0.0705, 0.7225, 0.8366], ["O", 0.1369, 0.5435, 0.1743], ["O", 0.1814, 0.8973, 0.7624], ["Si", 0.2645, 0.4341, 0.6812], ["Zn", 0.9239, 0.8567, 0.1115], ["O", 0.0944, 0.181, 0.5617], ["O", 0.2934, 0.221, 0.457], ["O", 0.9682, 0.2813, 0.0671], ["Zn", 0.0484, 0.5397, 0.8287], ["O", 0.5357, 0.9114, 0.0247], ["O", 0.9299, 0.438, 0.8537], ["Si", 0.7647, 0.4767, 0.1435], ["Si", 0.4162, 0.136, 0.239], ["Si", 0.91, 0.8503, 0.4454], ["O", 0.899, 0.7665, 0.9974], ["O", 0.655, 0.0617, 0.5289], ["O", 0.7633, 0.4726, 0.2781], ["O", 0.0246, 0.0564, 0.7191], ["O", 0.5504, 0.3259, 0.8614], ["O", 0.8841, 0.5264, 0.0934], ["Si", 0.495, 0.4299, 0.5561], ["Si", 0.5981, 0.6486, 0.1894], ["O", 0.5681, 0.3937, 0.6584], ["Si", 0.4492, 0.8164, 0.0664], ["Zn", 0.8139, 0.0902, 0.476], ["O", 0.1634, 0.5828, 0.482], ["O", 0.4638, 0.5875, 0.8758], ["O", 0.9315, 0.9763, 0.44], ["Zn", 0.9901, 0.4184, 0.0146], ["O", 0.4785, 0.1512, 0.3561], ["O", 0.7534, 0.6441, 0.6633], ["O", 0.8692, 0.157, 0.5936], ["O", 0.4822, 0.3305, 0.4735], ["O", 0.2947, 0.4155, 0.0638], ["O", 0.3825, 0.0896, 0.9176], ["O", 0.115, 0.5046, 0.9661], ["O", 0.9397, 0.345, 0.3036], ["Si", 0.1132, 0.6196, 0.6026], ["Si", 0.2078, 0.5239, 0.0564], ["Si", 0.9844, 0.1638, 0.6501], ["Zn", 0.5052, 0.1908, 0.9109], ["O", 0.2343, 0.2197, 0.0197], ["O", 0.6495, 0.7048, 0.4394], ["O", 0.1175, 0.3428, 0.4148], ["O", 0.6536, 0.5509, 0.1164], ["O", 0.7549, 0.0855, 0.3164], ["O", 0.8708, 0.7751, 0.7791], ["O", 0.8258, 0.2547, 0.913], ["Si", 0.8715, 0.4526, 0.3543], ["Si", 0.1823, 0.7683, 0.7588], ["O", 0.696, 0.7268, 0.225], ["O", 0.2126, 0.7056, 0.2999], ["Si", 0.8388, 0.2626, 0.0462], ["Zn", 0.6112, 0.027, 0.3832], ["Si", 0.5358, 0.6368, 0.4323], ["Zn", 0.1196, 0.5477, 0.3364], ["O", 0.3675, 0.2457, 0.184], ["Zn", 0.436, 0.4455, 0.8586], ["O", 0.5168, 0.0837, 0.1569], ["O", 0.2033, 0.3463, 0.6141]]}, "run_times": ["r²SCAN and HSE06 on the channel's crystal in our DFT code (8 atoms): 9 s on 16 vCPUs (AMD EPYC).", "melt, quench and vibrations of the glass with PET-MAD, 6 runs (119 atoms): 2,493 to 3,565 s each on 4 vCPUs (AMD EPYC).", "r²SCAN relaxation of the glass in our DFT code, 6 runs (119 atoms): 314 to 859 s each on 16 vCPUs (AMD EPYC).", "levels of the glass in our DFT code, once with HSE06 and twice with dielectric-dependent PBE0, 6 runs (119 atoms): 268 to 503 s each on 16 vCPUs (AMD EPYC, Intel Xeon).", "melt and quench of the insulator on the channel with PET-MAD, 10 runs (247 atoms): 660 to 1,842 s each on 16 vCPUs (AMD EPYC, Intel Xeon).", "r²SCAN relaxation of the stack in our DFT code, 10 runs (247 atoms): 121 to 263 s each on 16 vCPUs (AMD EPYC, Intel Xeon)."]}